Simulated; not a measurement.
{"reaction": "[CrO₂F₄]²⁻ + 3 H⁺ + 3 e⁻ ⇌ [CrF₄(OH)(H₂O)]²⁻", "what": "Reduction of Cr(VI) with 4 × fluoride, at a net charge of −2, to Cr(III), with a proton for each electron", "ligand": {"name": "fluoride", "as_a_neutral_molecule": "HF", "SMILES_without_its_movable_protons,_and_with_its_donors_numbered": "[F-:1]"}, "about": "An equilibrium in water at 25 °C and infinite dilution, of the sort that decides what wet etches, cleans and polishes dissolve and keep in solution. A complex here has one central atom, and is given in its lowest form found, with whatever number of bound waters that has. Ions and ligands are crossed to fill series, so many of these species would really precipitate, polymerise or react further, or form too slowly to be seen, and none of that is considered.", "series": ["Reduction of M(VI) with 4 × fluoride, at a net charge of −2, to M(III), with a proton for each electron", "Reduction of Cr(VI) with 4 × L, at a net charge of −2, to Cr(III), with a proton for each electron", "Reduction of Cr(VI) with n × fluoride, at a net charge of −2, to Cr(III), with a proton for each electron", "Reduction of Cr(VI) with 4 × fluoride, at a net charge of q, to Cr(III), with a proton for each electron"], "method": {"solvent": "There are two models of the water, both inside a continuum. The fuller one gives each solute 12 explicit outer waters, beyond any that are bound to its centre. The other has no outer waters. The continuum has no hydrogen bonds, and hydrates small or highly charged ions too weakly, so without outer waters a reaction that neutralises charge is often too favourable by many powers of ten.", "structures": "The learned potential OrbMol-v2, with a cheap continuum and corrections from DFT, searched the number of bound waters, the donors, the protons' places, the shape and the conformation. The lowest forms were then relaxed in B3LYP-D4 by PySCF, in C-PCM water with SMD's radii, with def2-SVP on H to F, def2-TZVP on heavier atoms (less the main groups' f functions), and diffuse functions on N, chalcogens and halogens. They were ranked by their free energy in ωB97M-V, the main method, less 8 kJ/mol for each bound water, which is our estimate of its gain from outer waters. The lowest was given outer waters, as were any close second and any likely form with one or two more bound waters, which may last only among outer ones. The lowest of those was then taken, by that method and the potential's vibrations, or by DFT's own where those were in doubt. It's used in every method. The model with no outer waters uses the form from which that cluster was begun, which needn't be its own lowest. Except under its clusters, a species is described below as it is with no outer waters.", "outer_waters": "The learned potential searched about 250 arrangements of the outer waters on that form, and B3LYP-D4 relaxed the whole of the likeliest cluster in which the solute keeps its protons and ligands. Its vibrations are from one-sided differences of DFT's forces, less the potential's estimate of their anharmonic error. A solute X has the chemical potential of X(H₂O)₁₂, less that of (H₂O)₁₂ at a twelfth of the liquid's concentration. One minimum so stands for the liquid's many arrangements. Bound waters may come off as it relaxes, which leaves more than 12 outer ones, and those further ones are subtracted at water's own chemical potential. The solute's conformation isn't searched again among the waters, so it may keep an inner hydrogen bond that they would really open. A free ligand, or an ion with only water's ligands, usually has the mean of two or three independent searches. Any CCSD(T) value with outer waters is ωB97M-V's, plus what CCSD(T) changes in the reaction without them, in which each proton is for this counted as H₃O⁺ less H₂O. There is none if a species has another form among the waters.", "free_energies": "All methods share the terms for nuclear motion: a rigid rotor with B3LYP-D4's unscaled harmonic vibrations, from differences of its forces, with Grimme's free-rotor entropy for modes under about 100 cm⁻¹. Small imaginary wavenumbers, which waters' nearly free turns often give, count as real. The terms include the spin's multiplicity and the symmetry number, which for a complex and its clusters is that of its donors on the nearest ideal polyhedron, halved if it's chiral and its ligand isn't. A linear complex has the whole molecule's, if that is larger. Other forms, conformers and orbital degeneracy aren't counted. Solutes are at 1 mol/L, and water is the pure liquid.", "stand_ins": "So it searched again, with a closed-shell element standing in for the centre, for the forms and outer waters of [CrO₂F₄]²⁻, and for the forms and outer waters of [CrF₄(OH)(H₂O)]²⁻. DFT relaxed both results with the real element, and the second was taken if it was clearly lower or a new form.", "energies": "Final energies are single points by PySCF, in the def2-TZVPD basis with density fitting, in SMD's continuum of water at 25 °C, with SMD18's radii for Br and I and at least 2 Å for each metal. Elements past Kr have def2's scalar-relativistic core potentials, and there is no other relativity, no spin–orbit coupling and no counterpoise correction. The second continuum is C-PCM, with 1.2 times the van der Waals radii (1.32 Å for H, and at least 2.4 Å for metals) and no surface tensions. The values in a vacuum are on the same structures. There most ions with two or more negative charges don't bind their last electrons, which only the basis holds in. Open shells are unrestricted. Several fillings of the centre's open shell were tried where its levels lie close.", "water": "With outer waters, a water molecule's chemical potential is the step from (H₂O)₁₂ to (H₂O)₁₃, by the means of about 16 searches of each. Without them, it's that of one molecule in the continuum, at 55.34 mol/L.", "electrons": "The electron is at the standard hydrogen electrode, with H₂ gas at 1 bar calculated in the same method.", "properties": "Charges, spins and Wiberg's bond orders are of ωB97M-V's orbitals in SMD, in intrinsic atomic orbitals that are built on the free atoms' Hartree–Fock orbitals. The frontier levels are that calculation's too, where the lowest empty one is often a diffuse state, and the dipole is about the centre of mass.", "tests": "Of 464 species that were searched again with twice the starts, 13 came out over 14 kJ/mol lower with outer waters, which is 2.5 powers of ten in a constant, and 13 as much higher. The largest fall was 25 kJ/mol. Of 925 searches of outer waters on ions that had several, 1 ended over 25 kJ/mol above their middle one, or the lower of two. Such a stray is left out, but wouldn't be noticed in a complex with a ligand, which nearly always has only one. In 189 reactions with no outer waters, ωB97M-V/def2-QZVPPD was 2.9 kJ/mol from the main method on average (4.2% of their free energies' mean size). In 189 reactions with no outer waters, ωB97M-V by Psi4 was 0.9 kJ/mol from the main method on average (1.3% of their free energies' mean size).", "runs": "The runs below include those on rival forms, whose warnings needn't apply to the forms that are used."}, "results": [{"model": "with 12 outer waters", "equation": "[CrO₂F₄]²⁻ + 3 H⁺ + 3 e⁻ ⇌ [CrF₄(OH)(H₂O)]²⁻", "known_error": "Against 76 potentials that were measured, or follow from measured constants, ωB97M-V's values with 12 outer waters were 0.20 V off on average (34% of their mean size), with a mean error of +0.12. The other methods' average misses were: PBE0-D3(BJ) 0.19, r²SCAN-D4 0.31, CCSD(T) 0.08 (on 12). Between like-charged cases that differ only in the ion or the ligand, the 104 changes were off by 35% of their measured mean size, and 96% of the 83 of 0.2 V or more had the right sign. Within one oxidation state, the 46 changes were off by 14% of their measured mean size, and 100% of the 35 of 0.2 V or more had the right sign. The check of ωB97M-V, whose marks were 0.3 V, 50% and 85%, was passed. For the 2 with this case's charges, the mean error was −0.12. For the 2 with this ion, the mean error was +0.54. Too few have this ligand to give an error for those.", "scatter": "Independent searches of one solute's outer waters scatter by about 6 kJ/mol, which here is a standard deviation of about 0.03 in the value.", "standard potential against the hydrogen electrode, in V": {"ωB97M-V": 2.02, "PBE0-D3(BJ)": 1.9, "r²SCAN-D4": 1.32}, "agreement": "The 3 methods agree in sign, and span 0.70, or 35% of ωB97M-V's value. They share the structures and the model of the water, whose errors aren't in that spread."}, {"model": "with no outer waters", "equation": "[CrO₂F₄]²⁻ + 3 H⁺ + 3 e⁻ ⇌ [CrF₄(OH)(H₂O)]²⁻", "known_error": "Against 76 potentials that were measured, or follow from measured constants, ωB97M-V's values with no outer waters were 0.47 V off on average (83% of their mean size), with a mean error of +0.43. The other methods' average misses were: PBE0-D3(BJ) 0.36, r²SCAN-D4 0.27, LC-ωPBE-D3(BJ) 0.44, CCSD(T) 0.29 (on 12). Between like-charged cases that differ only in the ion or the ligand, the 104 changes were off by 29% of their measured mean size, and 99% of the 83 of 0.2 V or more had the right sign. Within one oxidation state, the 46 changes were off by 18% of their measured mean size, and 100% of the 35 of 0.2 V or more had the right sign. The check of ωB97M-V, whose marks were 0.3 V, 50% and 85%, was missed. For the 2 with this case's charges, the mean error was −0.19. For the 2 with this ion, the mean error was +0.24. Too few have this ligand to give an error for those.", "standard potential against the hydrogen electrode, in V": {"ωB97M-V": 1.92, "PBE0-D3(BJ)": 1.75, "r²SCAN-D4": 1.14, "LC-ωPBE-D3(BJ)": 1.83}, "agreement": "The 4 methods agree in sign, and span 0.78, or 41% of ωB97M-V's value. They share the structures and the model of the water, whose errors aren't in that spread.", "in_another_continuum": {"ωB97M-V in C-PCM": 1.86}}], "change_per_unit_of_pH_V": -0.059, "free_energy's_parts_kJ_per_mol, with H₂ as the reductant": {"ωB97M-V energy in a vacuum": -549.3, "ωB97M-V SMD solvation": -81.4, "B3LYP-D4 nuclear motion, with spin and symmetry": 75.9, "total with no outer waters": -554.8, "ωB97M-V change to the model with outer waters": -29.0, "total with 12 outer waters": -583.7}, "species": [{"species": "[CrO₂F₄]²⁻", "spin": "singlet", "coordination_number": 6, "shape": "octahedral", "opposite_each_other": ["F and F", "F and O", "F and O"], "bonds_to_the_centre": [{"donor": "F", "B3LYP-D4_lengths_Å": [1.863, 1.864, 1.99, 1.992], "ωB97M-V_bond_orders": [0.48, 0.48, 0.32, 0.32]}, {"donor": "O", "B3LYP-D4_lengths_Å": [1.584, 1.584], "ωB97M-V_bond_orders": [1.87, 1.87]}], "ωB97M-V_charges_e": {"Cr": 1.57, "F, on average": -0.68, "O, on average": -0.42}, "ωB97M-V_levels_eV": {"highest filled": -10.437, "lowest empty": -1.444}, "ωB97M-V_dipole_D": 5.09, "ωB97M-V_SMD_solvation_energy_kJ_per_mol": -892.9, "B3LYP-D4_zero_point_energy_kJ_per_mol": 36.6, "symmetry_number": 2, "searched": {"relaxations by the learned potential": 352, "constitutions ranked by DFT": 4, "forms that DFT began to relax": 15}, "B3LYP-D4_harmonic_wavenumbers_cm⁻¹": "142 166 208 256 288 311 320 321 357 373 433 484 522 946 984", "B3LYP-D4_atoms_Å": "Cr 0.000 0.000 0.000; F -1.330 0.757 1.065; F 1.127 0.196 1.631; F 1.617 -0.413 -0.827; F 0.625 1.880 -0.193; O -0.801 0.170 -1.355; O -0.308 -1.489 0.441", "its_clusters_with_outer_waters": [{"hydrogen_bonds_given_to_the_outer_waters": 0, "hydrogen_bonds_taken_from_them": 6, "ωB97M-V_charge_on_them_e": -0.42, "B3LYP-D4_bonds_to_the_centre_Å": {"F": [1.843, 1.849, 2.046, 2.061], "O": [1.568, 1.568]}, "ωB97M-V_chemical_potential_less_that_with_no_outer_waters_kJ_per_mol": -40.2}], "the_first_cluster's_B3LYP-D4_atoms_Å": "Cr 0.000 0.000 0.000; F -1.552 0.456 0.896; F 0.445 -0.907 1.779; F 1.797 -0.293 -0.289; F 0.711 1.599 1.089; O -0.202 0.975 -1.211; O -0.514 -1.385 -0.525; O -1.213 -2.612 2.865; H -0.578 -1.986 2.431; H -2.089 -2.232 2.641; O -3.423 0.309 -1.769; H -3.208 1.244 -1.542; H -4.180 0.372 -2.369; O -0.034 -1.817 5.341; H 0.684 -1.277 4.946; H -0.535 -2.136 4.560; O -0.946 3.614 0.696; H -0.305 2.871 0.831; H -0.406 4.367 0.414; O -3.409 -1.320 1.680; H -4.188 -0.878 2.050; H -2.812 -0.601 1.374; O 1.919 -0.325 3.858; H 1.358 -0.566 3.077; H 1.721 0.632 3.969; O 3.744 -0.070 1.679; H 3.048 -0.123 0.992; H 3.246 -0.141 2.523; O 5.420 -2.241 1.466; H 4.827 -1.454 1.543; H 6.316 -1.880 1.539; O -1.147 -4.642 1.012; H -1.358 -5.482 1.446; H -1.135 -3.973 1.742; O -3.358 -3.396 -0.238; H -3.462 -2.648 0.386; H -2.603 -3.901 0.136; O -2.831 2.962 -1.181; H -3.628 3.432 -0.895; H -2.145 3.186 -0.501; O 1.204 2.344 3.575; H 0.354 2.565 3.985; H 0.980 2.077 2.648"}, {"species": "[CrF₄(OH)(H₂O)]²⁻", "spin": "quartet", "spins_tried": ["quartet"], "ωB97M-V_⟨S²⟩": 3.764, "coordination_number": 6, "shape": "octahedral", "opposite_each_other": ["F and F", "F and F", "H₂O and OH"], "bonds_to_the_centre": [{"donor": "F", "B3LYP-D4_lengths_Å": [1.928, 1.929, 1.932, 1.936], "ωB97M-V_bond_orders": [0.4, 0.39, 0.39, 0.39]}, {"donor": "OH", "B3LYP-D4_lengths_Å": [1.934], "ωB97M-V_bond_orders": [0.54]}, {"donor": "H₂O", "B3LYP-D4_lengths_Å": [2.169], "ωB97M-V_bond_orders": [0.2]}], "ωB97M-V_charges_e": {"Cr": 1.59, "F, on average": -0.76, "OH": -0.67, "H₂O": 0.11}, "ωB97M-V_spin_on_the_centre": 2.84, "most_positive_proton": {"on": "O", "ωB97M-V_charge_e": 0.427, "B3LYP-D4_bond_length_Å": 0.971}, "ωB97M-V_levels_eV": {"highest filled": -8.969, "lowest empty": 0.859}, "ωB97M-V_dipole_D": 8.93, "ωB97M-V_SMD_solvation_energy_kJ_per_mol": -974.2, "B3LYP-D4_zero_point_energy_kJ_per_mol": 116.0, "symmetry_number": 4, "searched": {"relaxations by the learned potential": 352, "constitutions ranked by DFT": 9, "forms that DFT began to relax": 18}, "other_forms": [{"form": "[CrF₄(OH)]²⁻", "spin": "quartet", "shape": "square pyramidal", "donors": {"F": 4, "OH": 1}, "free_energy_above_it_with_no_outer_waters_kJ_per_mol": {"ωB97M-V": 23.3, "PBE0-D3(BJ)": 16.3, "r²SCAN-D4": 24.4, "LC-ωPBE-D3(BJ)": 17.7}}], "B3LYP-D4_harmonic_wavenumbers_cm⁻¹": "64 142 148 160 170 203 208 241 246 252 268 293 389 444 449 458 486 519 589 734 1574 3746 3797 3822", "B3LYP-D4_atoms_Å": "Cr 0.000 0.000 0.000; F 1.046 0.020 -1.629; F -1.317 1.129 -0.842; F -0.876 0.244 1.705; F 1.369 -1.049 0.864; O -1.007 -1.582 -0.472; O 1.123 1.792 0.486; H 1.535 1.763 1.365; H -0.523 -2.359 -0.158; H 1.861 1.883 -0.139", "its_clusters_with_outer_waters": [{"hydrogen_bonds_given_to_the_outer_waters": 3, "hydrogen_bonds_taken_from_them": 9, "ωB97M-V_charge_on_them_e": -0.5, "B3LYP-D4_bonds_to_the_centre_Å": {"F": [1.915, 1.937, 1.942, 1.945], "OH": [1.94], "H₂O": [2.091]}, "ωB97M-V_chemical_potential_less_that_with_no_outer_waters_kJ_per_mol": -69.2}], "the_first_cluster's_B3LYP-D4_atoms_Å": "Cr 0.000 0.000 0.000; F 1.261 0.131 -1.465; F -1.382 0.910 -1.016; F -1.170 0.032 1.554; F 1.339 -0.866 1.060; O -0.703 -1.692 -0.638; O 0.763 1.853 0.598; H 0.313 2.196 1.412; H -0.412 -2.435 -0.076; H 0.691 2.564 -0.096; O -0.768 -2.192 -3.221; H -1.351 -2.949 -3.376; H -0.755 -2.053 -2.222; O 2.032 -1.876 -3.091; H 1.851 -1.146 -2.458; H 1.126 -2.175 -3.313; O -0.333 -3.791 1.383; H -1.106 -3.304 1.763; H -0.694 -4.641 1.093; O -1.632 0.453 -3.639; H -1.624 0.650 -2.674; H -1.367 -0.493 -3.663; O -0.694 2.314 2.847; H -1.051 1.463 2.506; H -0.100 2.040 3.586; O 1.104 -1.154 3.650; H 1.186 -1.055 2.665; H 1.863 -1.695 3.914; O -2.227 3.392 -0.717; H -1.997 2.434 -0.806; H -2.895 3.557 -1.399; O -3.336 -2.033 -0.435; H -2.352 -1.885 -0.565; H -3.536 -2.840 -0.932; O -2.445 -2.204 2.236; H -2.953 -2.282 1.399; H -1.954 -1.360 2.095; O 0.833 1.875 -3.422; H -0.030 1.508 -3.711; H 1.095 1.236 -2.717; O 1.038 1.332 4.776; H 0.626 1.236 5.647; H 1.090 0.409 4.413; O 0.467 3.724 -1.353; H -0.506 3.789 -1.220; H 0.566 3.158 -2.155"}], "run_times": ["a search by a learned potential (OrbMol-v2, with a cheap continuum), with single points and forces by B3LYP-D4 in C-PCM water in PySCF, 2 runs (10 to 13 atoms): 69 to 186 s each on 8 vCPUs (AMD EPYC, Intel Xeon).", "relaxation of the likeliest forms by B3LYP-D4 in C-PCM water, in PySCF, 4 runs (10 atoms): 108 to 496 s each on 8 vCPUs (AMD EPYC, Intel Xeon).", "a search by a learned potential (OrbMol-v2, with a cheap continuum and a closed-shell stand-in for the centre), with single points and forces by B3LYP-D4 in C-PCM water in PySCF, 2 runs (10 atoms): 90 to 149 s each on 8 vCPUs (Intel Xeon).", "a search by a learned potential (OrbMol-v2, with a cheap continuum), with single points by B3LYP-D4 in C-PCM water in PySCF (3 atoms): 18 s on 8 vCPUs (AMD EPYC).", "relaxation of the likeliest forms by B3LYP-D4 in C-PCM water, in PySCF (3 atoms): 17 s on 4 vCPUs (AMD EPYC).", "vibrations by B3LYP-D4 in C-PCM water, in PySCF, 4 runs (2 to 7 atoms): 5 to 118 s each on 4 vCPUs (AMD EPYC, Intel Xeon).", "def2-TZVPD single points in PySCF, in four functionals in SMD water, and in ωB97M-V also in C-PCM and a vacuum, 10 runs (2 to 10 atoms): 5 to 381 s each on 4 vCPUs (AMD EPYC, Intel Xeon).", "a search of outer waters by a learned potential (OrbMol-v2, with a cheap continuum), 2 runs (43 to 46 atoms): 523 to 714 s each on 32 vCPUs (AMD EPYC, Intel Xeon).", "relaxation with outer waters by B3LYP-D4 in C-PCM water, in PySCF, 4 runs (43 to 46 atoms): 784 to 1,636 s each on 16 vCPUs (AMD EPYC, Intel Xeon).", "a search of outer waters by a learned potential (OrbMol-v2, with a cheap continuum), with a closed-shell stand-in for the centre, 2 runs (43 to 46 atoms): 980 to 1,033 s each on 32 vCPUs (AMD EPYC).", "vibrations with outer waters by B3LYP-D4 in C-PCM water, in PySCF, 3 runs (43 to 46 atoms): 1,623 to 2,017 s each on 32 vCPUs (AMD EPYC, Intel Xeon).", "def2-TZVPD single points in PySCF, in three functionals in SMD water, 2 runs (43 to 46 atoms): 1,011 to 1,079 s each on 16 vCPUs (AMD EPYC, Intel Xeon).", "vibrations by B3LYP-D4 in C-PCM water, in PySCF (10 atoms): 145 s on 16 vCPUs (Intel Xeon).", "relaxation by B3LYP-D4 in C-PCM water, in PySCF (2 atoms): 17 s on 4 vCPUs (AMD EPYC)."]}